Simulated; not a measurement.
{"formula": "Na2SO4", "space_group": "Fddd", "property": "band gap under pressure", "method": {"name": "r²SCAN, from cells of slightly less and more volume with the shape and atoms relaxed, at 0 K", "program": "dft", "known_error": "In our tests of r²SCAN on nine mostly stiff crystals without moments, the gap's dE/d ln V was on average 1.0 eV from the measured one and its dE/dP 7 meV per GPa, though a soft crystal's error per GPa can be many times that."}, "notes": ["The remaining notes are on the crystal's structure and ground state.", "The gap in r²SCAN is typically 20 to 30% too narrow, by our tests."], "structure": {"origin_choice": 2, "cell": {"a": 5.855, "b": 9.73, "c": 12.268}, "sites": [["Na", "16f", 0.125, 0.4401, 0.125], ["S", "8a", 0.125, 0.125, 0.125], ["O", "32h", 0.0213, 0.285, 0.4433]], "relaxed_in": "r²SCAN", "starting_structure": "a measured one from the Crystallography Open Database"}, "values": {"gap_slope_with_pressure_meV_per_GPa": 104, "gap_slope_with_log_volume_eV": -4.89, "least_direct_gap_slope_with_log_volume_eV": -5.13, "hydrostatic_bulk_modulus_GPa": 47.3}, "measured": ["Measured: bulk modulus 43.4 GPa (thenardite, single crystal, 298 K, adiabatic)."], "ground_state": {"method": "r²SCAN", "program": "dft", "energy_above_hull_meV_per_atom": 0, "band_gap_eV": 5.94, "magnetic_order": "none"}, "notes_on_the_results": {"notes": ["With 2% less and more volume (steps of 0.02 in ln V), and the shape and atoms relaxed, the pressure changes by +1.00 and −0.89 GPa, which is a bulk modulus of 47.3 GPa. Each 1% of volume changes a by 0.31%, b by 0.45% and c by 0.24%.", "The r²SCAN gap changes by +99 meV when squeezed and by −97 meV when stretched, so dE/d ln V is −4.89 eV and dE/dP is 103.5 meV per GPa.", "The least direct gap changes by +104 meV when squeezed and by −101 meV when stretched, so its dE/d ln V is −5.13 eV and its dE/dP is 108.6 meV per GPa."]}, "run_times": {"this_property": ["r²SCAN relaxation in a fixed cell, 6 runs (14 atoms, 245 k-points): from 9 s to 14 s (both of those: 4 steps) on 16 vCPUs (AMD EPYC), summing to 66 s.", "r²SCAN single point with band energies, 3 runs (14 atoms, 63 k-points, bands at 53 k-points): 14 s each on 4 vCPUs (AMD EPYC), summing to 42 s.", "Together these used 20 vCPU-minutes."]}}